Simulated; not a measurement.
{"formula": "GeO", "space_group": "Pca2_1", "property": "point defect", "of": {"defect": "interstitial O"}, "method": {"name": "r²SCAN+rVV10 supercell at one k-point, searched from several starting structures in PBEsol, corrected for its size, and set against HSE06's band edges", "program": "VASP 6.6.1, with our DFT code for the band edges and the permittivity, and pydefect 0.10.1 for the correction"}, "notes": ["Charges from 0 to −2 were calculated, in a supercell of 64 atoms whose images lie 10.5 Å apart. There, at one mean-value k-point, away from Γ, VASP relaxed eleven defect structures with PBEsol, and then, with r²SCAN+rVV10, the best at each charge that the defect held. A relaxation stops, often at its first step in the second functional, once it is predicted to gain under 4 meV more in the first or 8 meV in the second, and that gain is counted. One that runs out of steps may have up to 50 meV left. The size correction (after Kumagai and Oba) uses a static permittivity of 8.1 to 11.7 by axis.", "The remaining notes are on the crystal's structure and ground state.", "The gap in r²SCAN+rVV10 is typically 20 to 30% too narrow, by our tests."], "caution": "Some of these results are doubtful; see the notes after them.", "structure": {"cell": {"a": 5.054, "b": 5.268, "c": 4.739}, "sites": [["Ge", "4a", 0.0372, 0.22, 0], ["O", "4a", 0.1232, 0.0951, 0.369]], "relaxed_in": "r²SCAN+rVV10", "starting_structure": "a guess, made by putting other elements into another crystal's structure, and relaxing or resizing it with learned potentials"}, "values": {"host_band_gap_eV": 2.71, "stable_charges": [0, -2], "further_charges_may_be_stable": true, "transition_levels": [{"charges": "0/-2", "above_valence_band_eV": 1.34, "below_conduction_band_eV": 1.38}], "formation_energy_with_fermi_level_at_valence_band_top_eV": {"0": 1.32, "-2": 3.99}, "formation_energy_with_fermi_level_in_mid_gap_eV": 1.28, "growth_for_these_energies": {"favours_the_defect": "most", "chemical_potentials_from_elements_at_0_K_eV": {"O": -2.85}, "in_equilibrium_with": ["the phases into which the crystal would decompose, in its place", "elemental Ge", "solid GeO₂ from the Materials Project"]}}, "ground_state": {"method": "r²SCAN+rVV10", "program": "our DFT code", "energy_above_hull_meV_per_atom": 170, "magnetic_order": "none"}, "notes_on_the_results": {"notes": ["Aligned by the mean electrostatic potential, HSE06's valence-band top lies 0.26 eV below r²SCAN+rVV10's, and its conduction-band bottom 0.29 eV above r²SCAN+rVV10's, whose gap is 2.16 eV with the supercell's settings. Unless it is said below, a deep level stays put while those edges move, so its depth changes by that edge's shift.", "The level (0/−2) takes more than one electron at once (negative U), and there the charge −1 lies 0.14 eV higher with its hole self-trapped (and its self-interaction taken out).", "At a charge of −2, it has 3 Ge at 1.92 to 2.12 Å. At a charge of 0, it has 1 Ge at 1.68 Å.", "These energies put the crystal 170 meV per atom above its competing phases of other formulas, so it is taken as level with them, which narrows the chemical potentials' range or fixes them. From its element at 0 K, whatever else that would form, it costs 2.85 eV less.", "The following capture's numbers are only for information, and aren't settled, since one of its two states is never stable. At a charge of −1 the defect can capture an electron from the conduction-band bottom, which frees 1.51 eV. The atoms then move, by 4.5 amu^½ Å in mass-weighted distance, and give 0.93 eV to phonons, so the emission peaks at 0.58 eV. Of that relaxation, 0.25 eV is the correction for the cell's size, mostly for the ions' polarisation beyond it. The motion and its forces are only those within the cell. By the forces that set off that motion, the phonons' mean energy is 55 meV, and so the Huang–Rhys factor is 17. That makes the band 0.53 eV wide at half its height in the cold, and 0.60 eV at 300 K. The two states' parabolas cross 0.09 eV up, which is the classical barrier to capture without light. Any error in HSE06's gap passes into these energies. This capture is at the level (−1/−2), 1.20 eV above the valence-band top and 1.51 eV below the conduction-band bottom. That isn't among the levels above, since the state at a charge of −1 misses being stable by 0.14 eV where it comes nearest. In that state the hole traps itself. 35% of its orbital is on one Ge, with 29% in all on two O nearby. The Ge's 3 bonds to O, of 1.92 to 2.00 Å, shorten by between 0.08 and 0.11 Å. The Ge moves 0.20 Å relative to those neighbours. A bond breaks between one Ge and one O, which part from 2.12 to 2.64 Å.", "No run was made at a positive charge, since the search stops where PBEsol shows no level of the defect's own for more holes, so such a state isn't ruled out.", "With the Fermi level at the valence-band top, the formation energy is 2.80 eV at a charge of −1. By these runs that charge is never stable.", "O₂ is taken as no richer than at 1000 K and 1 bar, and all else is at 0 K. With the Fermi level less than 0.72 eV below the conduction-band bottom its energy is below zero, so it would form until it had pushed the Fermi level back. No growth is in equilibrium with so unstable a crystal. Its own atoms' chemical potentials are on average 0.17 eV higher than those that are used, and one element's may be many times that, which would shift the formation energies, but not the levels.", "Only the nearest neighbours are listed, so longer bonds may be left out. HSE06 often makes so wide a gap too narrow, by a few tenths of an eV or, in the widest, by over 2 eV, so levels may lie further from one edge or both than is given, and one just inside the true gap may be missed. The edges' error also passes into the formation energies of charged states, and of those with a shallow or localised carrier."], "on_the_method": {"known_error": "This sort of defect wasn't checked systematically, but donors' levels deeper than 0.1 eV were 0.4 eV from measured ones on average, and anion vacancies' 0.6 eV; formation energies were 0.5 eV off for Schottky and Frenkel pairs, nearly all in halides, and a like calculation of neutral oxygen vacancies was 0.8 eV off."}}, "run_times": {"this_property": ["Our DFT code, r²SCAN single point, 2 runs (8 atoms): 8 s (96 k-points) and 16 s (300 k-points) on 4 vCPUs (AMD EPYC).", "Our DFT code, r²SCAN single point with band energies, 2 runs (8 atoms, 96 k-points): 10 s (bands at 21 k-points) and 19 s (bands at 114 k-points) on 4 vCPUs (AMD EPYC).", "Our DFT code, HSE06 single point with band energies (8 atoms, 5×5×5 k-mesh, bands at 2 k-points): 34 s on 16 vCPUs (AMD EPYC).", "Our DFT code, r²SCAN single point with band energies (8 atoms, 192 k-points, bands at 4 k-points): 9 s on 4 vCPUs (AMD EPYC).", "Our DFT code, r²SCAN DFPT Γ-point phonons, permittivity and Born charges with their ground state (8 atoms, 108 k-points, further k-points of its own for the field's response): 20 s on 16 vCPUs (AMD EPYC).", "pydefect, finite-size charge corrections, 14 runs: 2 to 3 s each on 4 vCPUs (AMD EPYC), summing to 37 s.", "Its runs, timed or not, include those on the perfect crystal, and any on an element, but not those behind its hull of competing phases."]}}